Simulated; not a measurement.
{"formula": "Sr6Ca7", "space_group": "R-3m", "property": "magnetic moments under pressure", "method": {"name": "r²SCAN, from cells of slightly less and more volume with the shape and atoms relaxed, at 0 K", "program": "dft", "known_error": "In our tests of r²SCAN on three strongly magnetic metals, the net moment's fall with pressure was within 12% of the measured one in two of them, but three times too small in YFe₂, and in 29 crystals whose d ln m/d ln V was 1 or more, another meta-GGA found no magnetic order in half, and typically differed by a factor of two in the rest."}, "caution": "Some of these results are doubtful; see the notes after them.", "values": {"log_moment_slope_with_log_volume": null, "hydrostatic_bulk_modulus_GPa": 14.8}, "structure": {"cell": {"a": 7.51, "c": 40.378}, "sites": [["Sr", "6c", 0, 0, 0.1676], ["Sr", "6c", 0, 0, 0.3498], ["Sr", "6c", 0, 0, 0.452], ["Ca", "3a", 0, 0, 0], ["Ca", "18h", 0.1662, 0.8338, 0.7431]], "relaxed_in": "r²SCAN", "starting_structure": "a calculated one from the Alexandria database"}, "ground_state": {"method": "r²SCAN", "program": "dft", "energy_above_hull_meV_per_atom": 7, "magnetic_order": "ferromagnetic", "kind_of_order_is_decided_in_this_method": false}, "notes_on_the_results": {"notes": ["With 2% less and more volume (steps of 0.02 in ln V), and the shape and atoms relaxed, in the same magnetic order, the pressure changes by +0.31 and −0.29 GPa, which is a bulk modulus of 14.8 GPa. Each 1% of volume changes a by 0.32% and c by 0.35%.", "The integral of the spin density's size, which is 0.50 μB per atom, changes by +0.17% when squeezed and by −0.23% when stretched, but some spins turn over, so no slope is given.", "The remaining notes are on the crystal's structure and ground state.", "The magnetic order is undecided, since no other order was obtained on this structure. DFT often gives a metal weak moments that the real one lacks, so this one's may not be real.", "A distortion to a lower symmetry shifts atoms by up to 0.03 Å, which is averaged out in the structure that is given."]}, "run_times": {"this_property": ["r²SCAN relaxation in a fixed cell, 5 runs (13 atoms, 196 k-points, spin-polarised): from 71 s (2 steps) to 4.1 min (4 steps) on 16 vCPUs, summing to 11 min."]}}